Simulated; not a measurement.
{"formula": "HgRu2O6", "space_group": "P-31m", "property": "relaxed structure and formation energy", "method": {"name": "r²SCAN", "program": "dft", "known_error": "On oxides and halides in our tests, it missed measured formation enthalpies by 0.07 eV per atom and volumes by 1% on average. Its competing phases and elements may have used any of our builds. Put on one zero, their energies agreed within 0.13 meV per atom in nine of ten, but about one magnetic run in fifty ended in another state."}, "notes": ["A learned potential took the relaxation's first steps, and DFT finished it. No distortion of lower symmetry was looked for, except any that an order of spins or orbitals brings, so the crystal may be unstable against one.", "The values with spin–orbit coupling rest on a further run, with no atom moved and the spins started along c. All the others leave it out.", "The hull is built from a list of measured and predicted phases of these elements, in the same method. Most of those were relaxed by a learned potential and then loosely by DFT, which in a few left the potential's cell as it was.", "In our tests the cohesive energies of 22 transition metals missed by 0.4 eV per atom on average, and a compound carries its elements' errors in proportion.", "The formation energy is relative to solid Hg, hcp Ru and O₂ molecules.", "Our list of phases has no other structure of this formula, so none was compared.", "Its gap is called direct or indirect in the zone of the magnetic cell, which is 4 times as large as the crystal's primitive cell and folds its bands.", "The magnetic orders were compared without spin–orbit coupling, which is strong on Ru, and can change which is lowest.", "r²SCAN can choose the wrong magnetic order, or give one to a crystal that really has none."], "caution": "Some of these results are doubtful; see the notes after them.", "values": {"formation_energy_eV_per_atom": -0.891, "energy_above_hull_meV_per_atom": 36, "cohesive_energy_eV_per_atom": 4.24, "band_gap_eV": 0.36, "gap_is_direct": false, "least_direct_gap_eV": 0.43, "density_g_per_cm3": 7.41, "volume_Å3_per_atom": 12.42, "magnetic_order": "antiferromagnetic", "kind_of_order_is_decided_in_this_method": true, "net_moment_μB_per_formula_unit": 0.0, "formation_energy_with_spin_orbit_eV_per_atom": -0.888, "band_gap_with_spin_orbit_eV": 0.33, "dimensions_of_bonding": 3, "is_polar": false, "nearest_neighbours_Å": {"Ru–O": 1.94, "Hg–O": 2.36}, "neighbours": {"Hg": "6 O at 2.36 Å [HgO₆ octahedron]", "Ru": "6 O at 1.94 Å [RuO₆ octahedron, angles 79 to 95°]", "O": "2 Ru at 1.94 Å (101° apart) and 1 Hg at 2.36 Å"}, "shortest_distances_of_other_pairs_Å": {"Ru–Ru": 3.0, "Hg–Ru": 3.84}, "lowest_mixture_of_other_formulas": [{"formula": "Hg2Ru2O7", "space_group": "Fd-3m", "share_of_atoms": 0.611, "formation_energy_eV_per_atom": -0.861}, {"formula": "Ru2O5", "space_group": "C2/c", "share_of_atoms": 0.389, "formation_energy_eV_per_atom": -1.031, "structure_is_from": "Alexandria"}], "energy_above_that_mixture_meV_per_atom": 36}, "structure": {"cell": {"a": 5.19, "c": 4.791}, "sites": [["Hg", "1a", 0, 0, 0], ["Ru", "2d", "1/3", "2/3", 0.5], ["O", "6k", 0.3733, 0, 0.2811]], "relaxed_in": "r²SCAN", "before_relaxation": {"source": "a calculated one from the Alexandria database", "space_group": "P-31m", "cell": {"a": 5.3, "c": 4.815}, "sites": [["Hg", "1a", 0, 0, 0], ["Ru", "2d", "1/3", "2/3", 0.5], ["O", "6k", 0.3822, 0, 0.2836]]}}, "notes_on_the_results": {"notes": ["Through its 6 O, Hg shares corners with 12 Ru. Through its 6 O, Ru shares edges with 3 Ru, and corners with 6 Hg.", "In its magnetic order, a distortion strains the crystal by up to 0.8% and shifts atoms by up to 0.05 Å, which is averaged out in the structure that is given.", "Spin–orbit coupling changes the gap by at most a third, and on average narrows the direct gaps by under a third of the least one, so the bands are taken not to be inverted by it. Its band edges weren't searched for again with spin–orbit coupling, so its gap with that may be too wide.", "Without a U, the gap in r²SCAN of a compound with moments on an open d shell can be several times too narrow."]}, "run_times": {"relaxation_and_ground_state": ["The learned potential PET-MAD, first guess at the structure, which DFT may not use (9 atoms): 9 s on 4 vCPUs (AMD EPYC).", "r²SCAN single point, 12 runs: from 5 s (9 atoms, 5×5×5 k-mesh, light settings) to 20 s (9 atoms, 8×8×8 k-mesh, spin-polarised) on 4 vCPUs (Intel Xeon), summing to 2.2 min.", "r²SCAN single point, 10 runs (spin-polarised): from 5 s (18 atoms, 96 k-points, light settings) to 43 s (36 atoms, 128 k-points) on 16 vCPUs, summing to 2.3 min.", "r²SCAN relaxation, 6 runs (spin-polarised): from 7 s (18 atoms, 108 k-points, 7 steps) to 47 s (36 atoms, 48 k-points, 8 steps) on 16 vCPUs, summing to 2.2 min.", "r²SCAN single point with band energies, 4 runs (36 atoms, spin-polarised): from 21 s (36 k-points, bands at 11 k-points) to 66 s (128 k-points, bands at 100 k-points) on 16 vCPUs, summing to 2.6 min.", "r²SCAN+SOC single point with band energies (36 atoms, 36 k-points, bands at 11 k-points): 83 s on 16 vCPUs (Intel Xeon).", "Together these used 2.4 vCPU-hours."]}}